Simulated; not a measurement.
{"formula": "MnNi2Pd", "space_group": "P4/mmm", "property": "Bader charges", "method": {"name": "r²SCAN, with Bader's analysis of the density", "program": "our DFT code", "known_error": "In our tests on over 100 crystals, our DFT code's and VASP's mean charges of an element differed by 0.01 e in the median, and by about 0.3 e at most, in perchlorates, where our DFT code's match a calculation with all the electrons."}, "notes": ["A Bader charge is not an oxidation state: in a salt it's usually smaller, and in an alloy it also counts how the atoms share the space.", "Our own script averages the atoms' charges, and gives any maximum of the density on a bond between two like atoms of a non-metal or metalloid to those atoms.", "Electrons between the atoms, as in an electride, count as an atom's unless the density has a maximum there.", "The remaining notes are on the crystal's structure and ground state.", "r²SCAN can give a metal moments that are too large, or that the real one lacks, and can choose the wrong order."], "structure": {"cell": {"a": 3.693, "c": 3.658}, "sites": [["Mn", "1a", 0, 0, 0], ["Ni", "2e", 0, 0.5, 0.5], ["Pd", "1c", 0.5, 0.5, 0]], "relaxed_in": "r²SCAN", "starting_structure": "a calculated one from the Alexandria database"}, "values": {"mean_charges_e": {"Mn": 0.79, "Ni": -0.08, "Pd": -0.63}, "mean_basin_volumes_Å3": {"Mn": 10.3, "Ni": 11.8, "Pd": 15.9}}, "ground_state": {"method": "r²SCAN", "program": "our DFT code", "energy_above_hull_meV_per_atom": 61, "magnetic_order": "ferromagnetic"}, "run_times": {"this_property": ["Our DFT code, r²SCAN single point with Bader charges (4 atoms, 4,056 k-points, spin-polarised): 2.2 min on 4 vCPUs (Intel Xeon)."]}}